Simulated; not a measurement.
{"formula": "TlCu(BF4)2", "space_group": "R-3", "property": "refractive index and optical absorption", "method": {"name": "r²SCAN by independent particles, moved to HSE06's gap, without excitons, local fields, phonons or spin–orbit coupling", "program": "dft", "known_error": "In our tests on 54 crystals with direct gaps over 1.2 eV, it missed the refractive index measured below the gap by 3% on average, while Abbe numbers were about a quarter too high, and absorption near the edge was often only half the measured."}, "notes": ["The onsets share the error of HSE06's gap. In our tests on ten halides of Tl or Pb, HSE06 without spin–orbit coupling missed the measured gap by 0.3 eV on average, either way.", "In our tests on five halides of Tl or Pb, HSE06's gap with the coupling was 0.4 to 1.0 eV narrower than the measured one.", "Coordinates of k are in the reciprocal axes of the conventional cell.", "The remaining notes are on the crystal's structure and ground state.", "r²SCAN puts Cu's and Ag's filled d levels too high, so such a compound's gap is typically 1 to 2 eV too narrow, and can close.", "With spin–orbit coupling a gap in r²SCAN is usually too narrow, so it needn't be nearer the real one than the gap without."], "caution": "Some of these results are doubtful; see the notes after them.", "values": {"refractive_index_at_long_wavelengths": 1.49, "electronic_permittivity": 2.21, "refractive_index_at_589_nm": 1.5, "birefringence_at_long_wavelengths": 0.004, "birefringence_at_589_nm": 0.006, "abbe_number": 58, "onset_of_direct_absorption_at_1_per_μm_eV": 4.51, "onset_above_band_gap_eV": 0.75, "onset_of_direct_absorption_at_10_per_μm_eV": 8.81, "direct_absorption_at_589_nm_per_μm": 0, "efficiency_of_an_ideal_solar_cell_0.5_μm_thick_by_direct_absorption_percent": 0.0}, "structure": {"cell": {"a": 4.966, "c": 22.756}, "sites": [["Tl", "3a", 0, 0, 0], ["Cu", "3b", 0, 0, 0.5], ["B", "6c", 0, 0, 0.2437], ["F", "6c", 0, 0, 0.3058], ["F", "18f", 0.002, 0.2686, 0.2242]], "relaxed_in": "r²SCAN", "starting_structure": "a calculated one from the Alexandria database"}, "ground_state": {"method": "r²SCAN", "program": "dft", "energy_above_hull_meV_per_atom": 51, "magnetic_order": "none"}, "notes_on_the_results": {"notes": ["Every transition is moved up by 2.08 eV, which makes the least direct gap 3.77 eV, as in HSE06. That is also its band gap, to within 0.02 eV.", "The transition across r²SCAN's least direct gap, at the zone-boundary point k = (0, 0, 1.5), is forbidden or nearly so: its Kane energy 2|p|²/m is under 0.01 eV. No transition at that point up to 3.0 eV higher has a mean Kane energy of 1 eV.", "Direct absorption that is under 1 per μm, but can still matter in a thick piece, begins at the least direct gap of 3.77 eV.", "Some polarisation reaches 1 per μm at 4.38 eV, and at 4.54 eV all of them do, a spread of 0.16 eV. By axis, it is first reached at 4.54 eV across c and 4.38 eV along c.", "Up to 11 eV, the mean ε₂, smoothed by 0.1 eV, has peaks of 0.29 at 4.7 eV, 3.8 at 9.2 eV, 3.3 at 9.7 eV and 2.9 at 10.6 eV.", "The shift exceeds the gap that it corrects, so the strength of the absorption near the edge is uncertain. If p, d or f levels of Tl form a band edge, spin–orbit coupling mixes them, which can brighten a weak or forbidden transition, though not one that parity forbids, and can shrink the spread between polarisations.", "Spin–orbit coupling, which is left out, narrows the least direct gap by 0.26 eV, and may move the onsets by as much."]}, "run_times": {"this_property": ["HSE06 single point with band energies (12 atoms, 64 k-points, bands at 2 k-points): 18 s on 16 vCPUs (Intel Xeon).", "r²SCAN single point with independent-particle optics (12 atoms, 108 k-points, 83 bands, k·p interpolation between the k-points): 59 s on 4 vCPUs (Intel Xeon).", "r²SCAN single point with independent-particle optics (12 atoms, 108 k-points, 1 k-point for the optics, 18 empty bands): 21 s on 4 vCPUs (Intel Xeon).", "Together these used 10 vCPU-minutes."]}}